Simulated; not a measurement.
{"formula": "TiTa2Mo3", "space_group": "P4/mmm", "property": "relaxed structure and formation energy", "method": {"name": "r²SCAN", "program": "dft", "known_error": "On alloys and other crystals with few anions or none in our tests, it missed measured formation enthalpies by 0.05 eV per atom and volumes by 1.5% on average. Its competing phases and elements may have used any of our builds. Put on one zero, their energies agreed within 0.13 meV per atom in nine of ten, but about one magnetic run in fifty ended in another state."}, "notes": ["A learned potential took the relaxation's first steps, and DFT finished it. No distortion of lower symmetry was looked for, except any that an order of spins or orbitals brings, so the crystal may be unstable against one.", "The values with spin–orbit coupling rest on a further run, with no atom moved. All the others leave it out.", "The hull is built from a list of measured and predicted phases of these elements, in the same method. Most of those were relaxed by a learned potential and then loosely by DFT, which in a few left the potential's cell as it was.", "In our tests the cohesive energies of 22 transition metals missed by 0.4 eV per atom on average, and a compound carries its elements' errors in proportion.", "The states at the Fermi level are averaged over about 0.1 eV.", "A label such as Mo1 counts that element's sites, in the structure's order.", "The formation energy is relative to ω-Ti (lower in r²SCAN than its usual form), bcc Ta and bcc Mo.", "Our list of phases has no other structure of this formula, so none was compared."], "values": {"formation_energy_eV_per_atom": -0.124, "energy_above_hull_meV_per_atom": 49, "cohesive_energy_eV_per_atom": 6.37, "band_gap_eV": 0.0, "states_at_fermi_level_per_eV_per_atom": 1.09, "unenhanced_sommerfeld_coefficient_mJ_per_K2_per_mol_of_atoms": 2.56, "density_g_per_cm3": 11.81, "volume_Å3_per_atom": 16.35, "magnetic_order": "none", "formation_energy_with_spin_orbit_eV_per_atom": -0.129, "band_gap_with_spin_orbit_eV": 0.0, "states_at_fermi_level_with_spin_orbit_per_eV_per_atom": 1.08, "dimensions_of_bonding": 3, "is_polar": false, "nearest_neighbours_Å": {"Ti–Mo": 2.76, "Ta–Mo": 2.77}, "neighbours": {"Ti": "8 Mo at 2.76 Å, 2 Ta at 3.17 Å and 4 Ti at 3.20 Å", "Ta": "8 Mo (4 at 2.77 and 4 at 2.78 Å), 1 Ti at 3.17 Å and 5 Ta (4 at 3.20 and 1 at 3.23 Å)", "Mo1": "8 Ta at 2.78 Å and 6 Mo (4 at 3.20 and 2 at 3.21 Å)", "Mo2": "4 Ti at 2.76 Å, 4 Ta at 2.77 Å and 6 Mo (1 at 3.15, 4 at 3.20 and 1 at 3.21 Å)"}, "lowest_mixture_of_other_formulas": [{"formula": "Ta2Mo3", "space_group": "I4/mmm", "share_of_atoms": 0.417, "formation_energy_eV_per_atom": -0.199, "structure_is_from": "Alexandria"}, {"formula": "Ti2TaMo2", "space_group": "R-3m", "share_of_atoms": 0.417, "formation_energy_eV_per_atom": -0.137, "structure_is_from": "Alexandria"}, {"formula": "TaMo", "space_group": "Pm-3m", "share_of_atoms": 0.167, "formation_energy_eV_per_atom": -0.199, "structure_is_from": "OQMD"}], "energy_above_that_mixture_meV_per_atom": 49}, "structure": {"cell": {"a": 3.203, "c": 9.562}, "sites": [["Ti", "1a", 0, 0, 0], ["Ta", "2g", 0, 0, 0.3312], ["Mo", "1d", 0.5, 0.5, 0.5], ["Mo", "2h", 0.5, 0.5, 0.1645]], "relaxed_in": "r²SCAN", "before_relaxation": {"source": "a calculated one from the Alexandria database", "space_group": "P4/mmm", "cell": {"a": 3.214, "c": 9.61}, "sites": [["Ti", "1a", 0, 0, 0], ["Ta", "2g", 0, 0, 0.331], ["Mo", "1d", 0.5, 0.5, 0.5], ["Mo", "2h", 0.5, 0.5, 0.1638]]}}, "notes_on_the_results": {"notes": ["The relaxed crystal is itself among the listed phases, one from Alexandria.", "No lower state came from starting with parallel or opposed spins."]}, "run_times": {"relaxation_and_ground_state": ["The learned potential PET-MAD, first guess at the structure, which DFT may not use (6 atoms): 9 s on 4 vCPUs (AMD EPYC).", "r²SCAN single point, 21 runs: from 7 s (6 atoms, 324 k-points, light settings) to 32 s (12 atoms, 192 k-points, spin-polarised, light settings) on 4 vCPUs (AMD EPYC), summing to 4.9 min.", "r²SCAN relaxation (6 atoms, 384 k-points, 5 steps): 16 s on 4 vCPUs (AMD EPYC).", "r²SCAN relaxation (6 atoms, 968 k-points, 4 steps): 9 s on 16 vCPUs (AMD EPYC).", "r²SCAN single point with band energies (6 atoms, 432 k-points, bands at 211 k-points): 18 s on 4 vCPUs (AMD EPYC).", "r²SCAN single point with density of states (6 atoms, 243 k-points, 1,944-point k-mesh for the density of states): 12 s on 4 vCPUs (AMD EPYC).", "r²SCAN+SOC single point with density of states (6 atoms, 243 k-points, 1,944-point k-mesh for the density of states): 16 s on 16 vCPUs (AMD EPYC).", "Together these used 30 vCPU-minutes."]}}